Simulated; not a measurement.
{"formula": "CuScOSe", "space_group": "P4/nmm", "property": "relaxed structure and formation energy", "method": {"name": "r²SCAN", "program": "dft", "known_error": "On compounds other than oxides and halides in our tests, it missed measured formation enthalpies by 0.06 eV per atom and volumes by 1.6% on average. Its competing phases and elements may have used any of our builds. Put on one zero, their energies agreed within 0.13 meV per atom in nine of ten, but about one magnetic run in fifty ended in another state."}, "notes": ["A learned potential took the relaxation's first steps, and DFT finished it. No distortion of lower symmetry was looked for, except any that an order of spins or orbitals brings, so the crystal may be unstable against one.", "The hull is built from a list of measured and predicted phases of these elements, in the same method. Most of those were relaxed by a learned potential and then loosely by DFT, which in a few left the potential's cell as it was.", "In our tests the cohesive energies of 22 transition metals missed by 0.4 eV per atom on average, and a compound carries its elements' errors in proportion.", "Our list of phases has no other structure of this formula, so none was compared.", "r²SCAN puts Cu's and Ag's filled d levels too high, so such a compound's gap is typically 0.6 to 1.1 eV too narrow, and can close."], "values": {"formation_energy_eV_per_atom": -2.018, "energy_above_hull_meV_per_atom": 61, "cohesive_energy_eV_per_atom": 5.34, "band_gap_eV": 1.51, "gap_is_direct": false, "least_direct_gap_eV": 1.76, "density_g_per_cm3": 5.73, "volume_Å3_per_atom": 14.74, "magnetic_order": "none", "dimensions_of_bonding": 3, "is_polar": false, "nearest_neighbours_Å": {"Sc–O": 2.09, "Cu–Se": 2.5}, "neighbours": {"Cu": "4 Se at 2.50 Å and 4 Cu at 2.60 Å [CuSe₄ tetrahedron, angles 95 to 117°]", "Sc": "4 O at 2.09 Å and 4 Se at 3.09 Å [ScO₄Se₄ square antiprism; 1 more Se at 3.66 Å]", "O": "4 Sc at 2.09 Å", "Se": "4 Cu at 2.50 Å and 4 Sc at 3.09 Å"}, "shortest_distances_of_other_pairs_Å": {"Sc–Sc": 3.28, "Cu–Sc": 3.83}, "lowest_mixture_of_other_formulas": [{"formula": "Sc2O3", "space_group": "Ia-3", "share_of_atoms": 0.417, "formation_energy_eV_per_atom": -3.857, "structure_is_from": "the Materials Project"}, {"formula": "CuScSe2", "space_group": "C2/m", "share_of_atoms": 0.333, "formation_energy_eV_per_atom": -1.293, "structure_is_from": "the Materials Project"}, {"formula": "Cu3Se2", "space_group": "P-42_1m", "share_of_atoms": 0.208, "formation_energy_eV_per_atom": -0.191, "structure_is_from": "the Materials Project"}, {"formula": "Cu", "share_of_atoms": 0.042}], "energy_above_that_mixture_meV_per_atom": 61}, "structure": {"origin_choice": 2, "cell": {"a": 3.68, "c": 8.712}, "sites": [["Cu", "2a", 0.75, 0.25, 0], ["Sc", "2c", 0.25, 0.25, 0.3852], ["O", "2b", 0.75, 0.25, 0.5], ["Se", "2c", 0.25, 0.25, 0.8054]], "relaxed_in": "r²SCAN", "before_relaxation": {"source": "a calculated one from the Open Quantum Materials Database", "space_group": "P4/nmm", "origin_choice": 2, "cell": {"a": 3.69, "c": 8.676}, "sites": [["Cu", "2a", 0.75, 0.25, 0], ["Sc", "2c", 0.25, 0.25, 0.3834], ["O", "2b", 0.75, 0.25, 0.5], ["Se", "2c", 0.25, 0.25, 0.805]]}}, "notes_on_the_results": {"notes": ["Through its 4 Se, Cu shares edges with 4 Cu and 4 Sc, and corners with 4 Cu (Cu–Se–Cu 95°) and 8 Sc. Through its 4 O and 4 Se, Sc shares faces with 4 Sc, edges with 4 Cu and 4 Sc, and corners with 8 Cu and 4 Sc.", "The formation energy is relative to fcc Cu, hcp Sc (ferromagnetic in r²SCAN, unlike the real metal; the moments lower that metal by about 40 meV per Sc atom), O₂ molecules and trigonal Se.", "No moments survive from a start with parallel spins.", "The band gap is indirect, from Γ to a point near k = (0.39, 0.39, 0.11). The least direct gap lies at Γ. Here k is in the reciprocal axes of the conventional cell."]}, "run_times": {"relaxation_and_ground_state": ["The learned potential PET-MAD, first guess at the structure, which DFT may not use (8 atoms): 12 s on 4 vCPUs (Intel Xeon).", "r²SCAN single point, 2 runs (8 atoms): 8 s (72 k-points, spin-polarised) and 10 s (294 k-points) on 4 vCPUs (AMD EPYC).", "r²SCAN relaxation (8 atoms, 72 k-points, 6 steps): 11 s on 4 vCPUs (AMD EPYC).", "r²SCAN single point with band energies, 4 runs (8 atoms, 72 k-points): from 6 s (bands at 8 k-points) to 9 s (bands at 70 k-points) on 4 vCPUs (AMD EPYC), summing to 31 s.", "Together these used 4.8 vCPU-minutes."]}}